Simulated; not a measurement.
{"formula": "LiYSeS", "space_group": "R3m", "property": "phonon spectrum", "method": {"name": "harmonic phonons by finite displacements in r²SCAN", "program": "The DFT code for the forces and phonopy 4.13 for the interpolation, with our own scripts for the force constants and sums", "known_error": "In our tests of r²SCAN on insulators without moments, the highest optical frequency at Γ, without any longitudinal shift, was typically 1.3% from the measured one (91 crystals) and the entropy at 298 K 1.2% (62), with nine in ten within about 6 and 4%, but one soft polar mode was 30% too low."}, "notes": ["The force constants are from frozen waves at 8 distinct wavevectors, on a superlattice that is at least 15 Å across.", "The LO–TO splitting is from Born charges and ε∞ found by perturbation theory with r²SCAN.", "The optical frequencies at Γ are without the shift of the longitudinal modes.", "The sums over the modes are given whether or not the crystal survives to each temperature, and leave out anharmonicity and thermal expansion.", "An instability between the calculated wavevectors could be missed, as could a weak one to a uniform strain.", "The Debye temperature is that of a Debye spectrum with the same mean frequency, and can lie far from the usual one, which rests on the sound waves.", "The dispersion's lines are in the reciprocal axes of the conventional cell, and run from Γ up to the wave that doubles the primitive cell. A point with * is interpolated, which is least sure for the lowest branches, and can make a real mode imaginary. At ζ = 0 the longitudinal modes have their shift for that direction.", "Wavevectors q are in the reciprocal axes of the conventional cell.", "The remaining notes are on the crystal's structure and ground state.", "The gap in r²SCAN is typically 20 to 30% too narrow, by our tests."], "values": {"has_imaginary_modes": false, "highest_frequency_cm-1": 337, "optical_frequencies_at_gamma_cm-1": [131, 131, 156, 156, 171, 202, 202, 227, 296], "highest_longitudinal_frequency_at_gamma_cm-1": 336, "frequencies_at_zone_boundary_cm-1": {"q = (0, 0, 3/2)": [37, 37, 78, 123, 123, 161, 161, 190, 203, 203, 294, 337], "q = (0, 1/2, 1)": [74, 97, 128, 131, 161, 162, 165, 184, 207, 210, 261, 292], "q = (1/2, 0, 1/2)": [89, 91, 135, 142, 157, 170, 174, 197, 210, 213, 253, 268]}, "dispersion_cm-1": {"(ζ, 0, 0)": {"ζ = 0": [0, 0, 0, 131, 131, 156, 171, 178, 202, 227, 296, 320], "ζ = 3/8*": [81, 83, 132, 140, 159, 160, 173, 191, 209, 215, 245, 295], "ζ = 3/4": [63, 74, 109, 128, 157, 160, 170, 184, 206, 208, 267, 283], "ζ = 9/8*": [44, 59, 72, 125, 136, 157, 168, 190, 203, 209, 288, 316], "ζ = 3/2": [74, 97, 128, 131, 161, 162, 165, 184, 207, 210, 261, 292]}, "(ζ, ζ, 0)": {"ζ = 0": [0, 0, 0, 131, 131, 156, 171, 178, 202, 227, 296, 320], "ζ = 1/6*": [65, 83, 115, 144, 146, 162, 170, 191, 206, 222, 248, 304], "ζ = 1/4": [85, 113, 125, 153, 162, 168, 171, 186, 191, 235, 243, 278], "ζ = 1/3*": [82, 123, 132, 158, 159, 164, 179, 184, 207, 243, 248, 253], "ζ = 1/2": [74, 97, 128, 131, 161, 162, 165, 184, 207, 210, 261, 292]}, "(0, 0, ζ)": {"ζ = 0": [0, 0, 0, 131, 131, 156, 156, 202, 202, 208, 293, 336], "ζ = 3/8*": [13, 13, 29, 130, 130, 157, 157, 202, 202, 205, 293, 336], "ζ = 3/4*": [24, 24, 54, 127, 127, 159, 159, 199, 203, 203, 294, 336], "ζ = 9/8*": [34, 34, 72, 124, 124, 160, 160, 193, 203, 203, 294, 337], "ζ = 3/2": [37, 37, 78, 123, 123, 161, 161, 190, 203, 203, 294, 337]}}, "density_of_states": {"bin_width_cm-1": 20, "percent_of_modes": [0, 1, 2, 7, 6, 4, 11, 11, 17, 9, 12, 4, 7, 4, 4, 2, 0]}, "mean_frequency_cm-1": 171, "mean_frequency_by_element_cm-1": {"Li": 185, "Y": 147, "Se": 137, "S": 217}, "debye_temperature_of_the_mean_frequency_K": 329, "widest_gap_cm-1": 0, "zero_point_energy_meV_per_atom": 31.9, "vibrational_free_energy_meV_per_atom": {"50 K": 31, "100 K": 28, "200 K": 10, "298 K": -19, "600 K": -149, "1000 K": -383}, "vibrational_entropy_J_per_K_mol_atoms": {"50 K": 2.8, "100 K": 10.3, "200 K": 23.5, "298 K": 32.5, "600 K": 49.4, "1000 K": 62.0}, "isochoric_heat_capacity_J_per_K_mol_atoms": {"50 K": 6.3, "100 K": 15.4, "200 K": 21.8, "298 K": 23.4, "600 K": 24.5, "1000 K": 24.8}, "isochoric_specific_heat_at_298_K_J_per_g_K": 0.453, "mean_on_site_force_constant_N_per_m": {"Li": 15, "Y": 137, "Se": 97, "S": 95}, "rms_displacement_along_one_axis_at_298_K_Å": {"Li": 0.201, "Y": 0.092, "Se": 0.093, "S": 0.095}, "rms_displacement_along_one_axis_at_0_K_Å": {"Li": 0.119, "Y": 0.041, "Se": 0.043, "S": 0.053}, "rms_displacement_by_axis_at_298_K_Å": {"Li": {"c": 0.179, "perpendicular to c": 0.211}, "Y": {"c": 0.107, "perpendicular to c": 0.084}, "Se": {"c": 0.095, "perpendicular to c": 0.092}, "S": {"c": 0.096, "perpendicular to c": 0.095}}}, "structure": {"cell": {"a": 3.986, "c": 18.999}, "sites": [["Li", "3a", 0, 0, 0], ["Y", "3a", 0, 0, 0.4957], ["Se", "3a", 0, 0, 0.2512], ["S", "3a", 0, 0, 0.7509]], "relaxed_in": "r²SCAN", "starting_structure": "a calculated one from the Open Quantum Materials Database"}, "ground_state": {"method": "r²SCAN", "program": "dft", "energy_above_hull_meV_per_atom": 6, "magnetic_order": "none"}, "notes_on_the_results": {"notes": ["The zone's boundary is listed only where a wave doubles the cell. The softest mode there has 47% of its kinetic energy on Y, 38% on Se and 14% on S, and moves the atoms mostly perpendicular to c.", "The spectrum has no gap wider than 6 cm⁻¹."]}, "run_times": {"this_property": ["r²SCAN single point, 29 runs: from 11 s (4 atoms, 256 k-points) to 41 s (8 atoms, 128 k-points) on 4 vCPUs (Intel Xeon), summing to 15 min.", "r²SCAN single point, 28 runs (16 atoms, 64 k-points): 6 to 24 s each on 16 vCPUs, summing to 6.8 min.", "r²SCAN DFPT permittivity and Born charges with their ground state (4 atoms, 108 k-points, further k-points of its own for the field's response): 25 s on 4 vCPUs (Intel Xeon).", "phonopy, phonon spectrum and thermal properties from given force constants (4 atoms): 1 s on 4 vCPUs (AMD EPYC).", "phonopy, phonon density of states from given force constants (4 atoms): 2 s on 4 vCPUs (AMD EPYC).", "phonopy, phonon dispersion from given force constants (4 atoms): 1 s on 4 vCPUs (AMD EPYC).", "Together these used 2.8 vCPU-hours."]}}